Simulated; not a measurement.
{"formula": "Zn5SeS4", "space_group": "P3m1", "property": "piezoelectric response", "method": {"name": "r²SCAN, from the Berry phases and stresses of strained cells, the Born charges and the vibrations at Γ, at 0 K", "program": "dft", "known_error": "In our tests of r²SCAN on three crystals like wurtzite, d₃₃ was 2 to 20% from the measured one, and a soft crystal's coefficients, or those whose electrons' and atoms' parts largely cancel, can be much further off."}, "notes": ["The coefficients are the independent ones of one domain, in Voigt's notation, with x along a and y in the plane of a and b. e is for a held strain, and d for a free crystal. Both change sign in the inverted crystal.", "The remaining notes are on the crystal's structure and ground state.", "The gap in r²SCAN is typically 20 to 30% too narrow, by our tests."], "caution": "Some of these results are doubtful; see the notes after them.", "structure": {"cell": {"a": 3.845, "c": 31.56}, "sites": [["Zn", "1a", 0, 0, 0], ["Zn", "1a", 0, 0, 0.1965], ["Zn", "1a", 0, 0, 0.3933], ["Zn", "1a", 0, 0, 0.59], ["Zn", "1a", 0, 0, 0.7951], ["Zn", "1b", "1/3", "2/3", 0.0982], ["Zn", "1b", "1/3", "2/3", 0.2949], ["Zn", "1b", "1/3", "2/3", 0.4916], ["Zn", "1b", "1/3", "2/3", 0.688], ["Zn", "1b", "1/3", "2/3", 0.8929], ["Se", "1a", 0, 0, 0.7173], ["Se", "1a", 0, 0, 0.9222], ["S", "1a", 0, 0, 0.1224], ["S", "1a", 0, 0, 0.3191], ["S", "1a", 0, 0, 0.5158], ["S", "1b", "1/3", "2/3", 0.024], ["S", "1b", "1/3", "2/3", 0.2208], ["S", "1b", "1/3", "2/3", 0.4175], ["S", "1b", "1/3", "2/3", 0.6142], ["S", "1b", "1/3", "2/3", 0.8191]], "relaxed_in": "r²SCAN", "starting_structure": "a calculated one from the Alexandria database"}, "values": {"largest_longitudinal_e_C_per_m2": 0.15, "largest_longitudinal_d_pC_per_N": 1.7, "largest_shear_d_pC_per_N": 3.3, "size_of_hydrostatic_d_pC_per_N": 0.5, "largest_longitudinal_g_mV_m_per_N": 21.8, "largest_thickness_coupling_k2_percent": 0.2, "largest_shear_thickness_coupling_k2_percent": 0.5, "largest_clamped_film_e31f_C_per_m2": 0.17, "largest_harvesting_figure_GPa": 0.35, "e_C_per_m2": {"e15": 0.09, "e22": -0.02, "e31": 0.12, "e33": -0.15}, "d_pC_per_N": {"d15": 3.2, "d22": -0.4, "d31": 1.1, "d33": -1.7}, "elastic_constants_GPa": {"C11": 123, "C12": 56.4, "C13": 43.2, "C33": 147, "C44": 28.2, "C14": -0.4}}, "ground_state": {"method": "r²SCAN", "program": "dft", "energy_above_hull_meV_per_atom": 11, "magnetic_order": "none"}, "notes_on_the_results": {"notes": ["The longitudinal e is largest in size along c, at −0.15 C/m². Of that, +0.74 comes from the electrons with the atoms held, and −0.89 from the atoms' shifts, to which the vibration at 286 cm⁻¹ (68% S and 25% Zn, by kinetic energy) gives −0.50.", "A plate's most nearly longitudinal thickness vibration has a coupling k² of up to 0.2%, with the plate's normal along c. Along it, the static permittivity with the cell held is 9.0, and the stiffness against stretching is 147 GPa. A shear thickness vibration's k² is up to 0.5%, with the normal along (x, y, z) = (0.00, −0.54, 0.84). Its motion is along (x, y, z) = (0.00, 0.91, 0.41), with an e of 0.13 C/m² in size and a stiffness at zero field of 40.7 GPa. The static permittivity along that normal is 8.8.", "In a film that its substrate holds in the plane, the transverse coefficient e₃₁,f, which is the charge on its faces for a stretch in the plane, is up to 0.17 C/m² in size, with the film's normal along (x, y, z) = (0.02, 0.00, 1.00). With that normal, e₃₁,f is +0.17 C/m² for a stretch along (x, y, z) = (0.63, 0.77, −0.01), against +0.16 for one across that. Of the +0.17, −0.57 comes from the electrons with the atoms held, and +0.74 from the atoms' shifts. The harvesting figure e₃₁,f²/ε is up to 0.35 GPa, with the normal along (x, y, z) = (0.02, 0.00, 1.00), where the film's relative permittivity is 9.0.", "In size, the largest longitudinal d is 1.7 pC/N, along c. The largest voltage coefficient g of a plate with electrodes on its faces, which is d over the free crystal's permittivity, both along its normal, is 21.8 mV m/N, along (x, y, z) = (0.00, −0.89, 0.46). The largest shear coefficient of any cut is 3.3 pC/N in size, with the field along a, and the shear in a plane that contains the field. The hydrostatic coefficient, which is the polarisation that an equal pressure on all sides gives, is 0.5 pC/N in size. For a field along the polar axis, in whichever sense gives the larger result, the least of the three principal strain coefficients is −1.1 pC/N.", "The electrons' and the atoms' parts largely cancel, so e and the figures that follow from it are rough.", "The remaining notes are on the crystal's structure and ground state.", "Another structure of this formula, one from the Materials Project in space group I-4m2, lies 5 meV per atom below the crystal."]}, "run_times": {"this_property": ["r²SCAN DFPT Γ-point phonons, permittivity and Born charges with their ground state (20 atoms, 49 k-points, further k-points of its own for the field's response): 94 s on 16 vCPUs (AMD EPYC).", "r²SCAN single point with Berry-phase polarisation, 5 runs (20 atoms, 49 k-points): 21 to 38 s each on 4 vCPUs (AMD EPYC), summing to 2.6 min.", "Together these used 36 vCPU-minutes."]}}